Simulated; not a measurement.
{"formula": "Cu2AuF6", "space_group": "C2/c", "property": "refractive index and optical absorption", "method": {"name": "r²SCAN by independent particles, moved to HSE06's gap, without excitons, local fields, phonons or spin–orbit coupling", "program": "dft", "known_error": "We have no test on magnets, and in our tests on 54 other crystals with direct gaps over 1.2 eV, it missed the refractive index measured below the gap by 3% on average."}, "notes": ["Spin–orbit coupling, which is left out, narrows the band gap by an estimated 0.15 eV, and may move the onsets by as much.", "The onsets share the error of HSE06's gap. In our tests on 44 magnetic insulators of 3d metals, HSE06 missed the measured gap, mostly an edge of absorption, by 0.7 eV on average, and was usually too wide.", "Coordinates of k are in the reciprocal axes of the conventional cell.", "The remaining notes are on the crystal's structure and ground state.", "With spin–orbit coupling a gap in r²SCAN is usually too narrow, so it needn't be nearer the real one than the gap without.", "r²SCAN can choose the wrong magnetic order, or give one to a crystal that really has none."], "caution": "Some of these results are doubtful; see the notes after them.", "values": {"refractive_index_at_long_wavelengths": 1.79, "electronic_permittivity": 3.2, "refractive_index_at_589_nm": 1.91, "refractive_index_at_589_nm_by_polarisation": {"at 4° from c": 1.61, "nearly perpendicular to the bc plane": 2.04, "along b": 2.04}, "birefringence_at_long_wavelengths": 0.314, "birefringence_at_589_nm": 0.434, "abbe_number": 6.0, "onset_of_direct_absorption_at_1_per_μm_eV": 3.01, "onset_above_band_gap_eV": 0.18, "onset_of_direct_absorption_at_10_per_μm_eV": 3.05, "direct_absorption_at_589_nm_per_μm": 0, "efficiency_of_an_ideal_solar_cell_0.5_μm_thick_by_direct_absorption_percent": 3.7}, "structure": {"cell": {"a": 8.892, "b": 10.244, "c": 5.785, "beta": 104.96}, "sites": [["Cu", "8f", 0.1343, 0.0856, 0.1146], ["Au", "4e", 0, 0.3998, 0.25], ["F", "8f", 0.0876, 0.0926, 0.5213], ["F", "8f", 0.1558, 0.2638, 0.174], ["F", "8f", 0.159, 0.4518, 0.7271]], "relaxed_in": "r²SCAN", "starting_structure": "a calculated one from the Alexandria database"}, "ground_state": {"method": "r²SCAN", "program": "dft", "energy_above_hull_meV_per_atom": 116, "magnetic_order": "antiferromagnetic"}, "notes_on_the_results": {"notes": ["Every transition is moved up by 1.74 eV, which makes the least direct gap 3.01 eV, as in HSE06. The band gap in HSE06 is 2.83 eV, and without phonons nothing is absorbed between the two.", "The transition across r²SCAN's least direct gap, at the zone-boundary point k = (0, 0, 0.5), is weak: its Kane energy 2|p|²/m is 0.02 eV, as a mean over polarisations. No transition at that point up to 3.0 eV higher has a mean Kane energy of 1 eV. But absorption is strong just above that gap, so the transition across the least direct gap doesn't describe the edge.", "The polarisations' onsets lie close together: their spread, from where one reaches 1 per μm to where all do, is 0.01 eV.", "Up to 10 eV, the mean ε₂, smoothed by 0.1 eV, has 5 peaks, of which the lowest in energy and the most prominent are 5.4 at 3.2 eV, 2.2 at 4.1 eV, 2.1 at 6.7 eV and 1.6 at 8.4 eV.", "Sunlight (AM1.5G) offers 2.9 mA/cm² above the band gap of 2.83 eV, of which a film 500 nm thick on a mirror, with no reflection at its front, absorbs 1.6 by direct transitions. With only the radiative loss of a perfect absorber with that gap, a film's efficiency would be 3.7%. That is as uncertain as the absorption near the edge.", "The shift exceeds the gap that it corrects, so the strength of the absorption near the edge is uncertain. Where that absorption is strong, the index is uncertain too, even at long wavelengths. In a magnet one shift for all transitions is crude, and those within an ion's own shell, which colour many such crystals, are missing. If p, d or f levels of Au form a band edge, spin–orbit coupling mixes them, which can brighten a weak or forbidden transition, though not one that parity forbids.", "The remaining notes are on the crystal's structure and ground state.", "Without a U, the gap in r²SCAN of a compound with moments on an open d shell can be several times too narrow."]}, "run_times": {"this_property": ["HSE06 single point with band energies (18 atoms, 24 k-points, bands at 3 k-points, spin-polarised): 70 s on 16 vCPUs (AMD EPYC).", "r²SCAN single point with independent-particle optics (18 atoms, 196 k-points, 154 bands, k·p interpolation between the k-points, spin-polarised): 78 s on 16 vCPUs (AMD EPYC).", "r²SCAN single point with independent-particle optics (18 atoms, 196 k-points, 1 k-point for the optics, 24 empty bands, spin-polarised): 79 s on 16 vCPUs (AMD EPYC).", "Together these used 61 vCPU-minutes."]}}